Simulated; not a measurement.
{"formula": "AgIrF5", "space_group": "C2/c", "property": "refractive index and optical absorption", "method": {"name": "r²SCAN by independent particles, moved to HSE06's gap, without excitons, local fields, phonons or spin–orbit coupling", "program": "The DFT code (and the DFT code for the ground state's spin–orbit coupling)", "known_error": "We have no test on magnets, and in our tests on 54 other crystals with direct gaps over 1.2 eV, it missed the refractive index measured below the gap by 3% on average."}, "notes": ["Spin–orbit coupling, which is left out, may change the gap and this spectrum.", "The onsets share the error of HSE06's gap. In our one test on a magnet of a 4d or 5d metal HSE06's gap was about 2 eV wider than the measured one, and in 44 magnetic insulators of 3d metals it missed by 0.7 eV on average.", "The remaining notes are on the crystal's structure and ground state.", "The magnetic orders were compared without spin–orbit coupling, which is strong on Ir, and can change which is lowest.", "r²SCAN can choose the wrong magnetic order, or give one to a crystal that really has none."], "caution": "Some of these results are doubtful; see the notes after them.", "structure": {"cell": {"a": 7.82, "b": 7.97, "c": 7.37, "beta": 115.85}, "sites": [["Ag", "4a", 0, 0, 0], ["Ir", "4b", 0, 0.5, 0], ["F", "4e", 0, 0.4004, 0.25], ["F", "8f", 0.0612, 0.2764, 0.9536], ["F", "8f", 0.2319, 0.0502, 0.358]], "relaxed_in": "r²SCAN", "starting_structure": "a guess, made by putting other elements into another crystal's structure, and relaxing or resizing it with learned potentials"}, "values": {"refractive_index_at_long_wavelengths": 1.88, "electronic_permittivity": 3.55, "refractive_index_at_589_nm": 2.34, "refractive_index_at_589_nm_by_polarisation": {"at 14° from c": 1.94, "at 12° from a": 2.28, "along b": 2.81}, "birefringence_at_long_wavelengths": 0.223, "birefringence_at_589_nm": 0.865, "abbe_number": null, "onset_of_direct_absorption_at_1_per_μm_eV": 2.01, "onset_above_band_gap_eV": 0.06, "onset_of_direct_absorption_at_10_per_μm_eV": 2.19, "direct_absorption_at_589_nm_per_μm": 4.7, "efficiency_of_an_ideal_solar_cell_0.5_μm_thick_by_direct_absorption_percent": 21.9}, "ground_state": {"method": "r²SCAN", "program": "The DFT code, and the DFT code for spin–orbit coupling, in r²SCAN's locally collinear form", "energy_above_hull_meV_per_atom": 14, "magnetic_order": "antiferromagnetic", "kind_of_order_is_decided_in_this_method": false}, "notes_on_the_results": {"notes": ["Every transition is moved up by 1.42 eV, which makes the least direct gap 1.97 eV, as in HSE06. That is also its band gap, to within 0.02 eV.", "The transition across r²SCAN's least direct gap is forbidden or nearly so: its Kane energy 2|p|²/m is under 0.01 eV. No transition at that point up to 3.0 eV higher has a mean Kane energy of 1 eV.", "Some polarisation reaches 1 per μm at 1.99 eV, and at 2.14 eV all of them do, a spread of 0.15 eV. The first polarisation lies at 11° from b and the last at 4° from c, 90° apart.", "Up to 9 eV, the mean ε₂, smoothed by 0.1 eV, has 5 peaks, of which the lowest in energy and the most prominent are 2.2 at 2.3 eV, 1.5 at 3.3 eV, 3.1 at 5.6 eV and 2.6 at 6.0 eV.", "Light of 589 nm lies above the direct gap, so the index there is the real part of a complex one, which we haven't tested and which can change fast with the wavelength. The mean index doesn't rise from 656 nm to 486, where it is 2.11 and 1.73, so it has no Abbe number.", "The mean indices, the absorption, its onsets and the efficiency are from n and k averaged over the three principal polarisations, whose permittivities are the eigenvalues of the complex tensor. The electronic permittivity is the mean of those eigenvalues in the static limit, and so needn't be the mean index squared. At 589 nm the three polarisations have indices of 1.94, 2.28 and 2.80, and coefficients 4πk/λ of 0.65, 1.4 and 12 per μm. The onsets that are given for single polarisations are for linear ones, which needn't be these. Where the polarisations differ much, a real film or powder can be far from their mean, depending on its grains' size and orientation.", "Sunlight (AM1.5G) offers 15.6 mA/cm² above the band gap of 1.96 eV, of which a film 500 nm thick on a mirror, with no reflection at its front, absorbs 14.4. With only the radiative loss of a perfect absorber with that gap, a film's efficiency would be 21.9%. That is as uncertain as the absorption near the edge.", "The shift exceeds the gap that it corrects, so the strength of the absorption near the edge is uncertain. Where that absorption is strong, the index is uncertain too, even at long wavelengths. In a magnet one shift for all transitions is crude, and those within an ion's own shell, which colour many such crystals, are missing. If p, d or f levels of Ir form a band edge, spin–orbit coupling mixes them, which can brighten a weak or forbidden transition, though not one that parity forbids, and can shrink the spread between polarisations.", "The remaining notes are on the crystal's structure and ground state.", "The crystal lies 14 meV per atom above another structure of this formula, one built by analogy with a form of AgGeF₅, in space group C2/c too but with its atoms arranged differently.", "The magnetic order is undecided, since the lowest states are too close to rank with confidence.", "The gap depends on the order: in r²SCAN and on the same k-points, another state, with a net moment of 1.0 μB per formula unit, has a gap that is 0.15 eV narrower.", "Without a U, the gap in r²SCAN of a compound with moments on an open d shell can be several times too narrow.", "Spin–orbit coupling takes the ground state's largest spin moment from 0.48 to 0.32 μB.", "The two runs' gaps are 0.55 eV with the coupling and 0.55 eV without it, and the gap that is given adds that change to the ground state's own. With the coupling, single spins ended up to 24° from their starting order and axis, so its changes include that.", "With spin–orbit coupling, Ir's spin density can point many ways within each atom, and r²SCAN has no unique form for that. The run with it takes the locally collinear form, which follows the spin's direction at each point. The gap and Ir's spin can depend strongly on that choice, and on the code. The projected form, which is the DFT code's default and takes only the spin along one axis, tends to give narrower gaps, and the multicollinear form wider ones. None is known to be the most accurate."]}, "run_times": {"this_property": ["HSE06 single point with band energies (28 atoms, 24 k-points, bands at 6 k-points, spin-polarised): 2.2 min on 16 vCPUs (AMD EPYC).", "r²SCAN single point with independent-particle optics (28 atoms, 120 k-points, 249 bands, k·p interpolation between the k-points, spin-polarised): 3.8 min on 16 vCPUs (AMD EPYC).", "r²SCAN single point with independent-particle optics (28 atoms, 120 k-points, 1 k-point for the optics, 57 empty bands, spin-polarised): 81 s on 16 vCPUs (AMD EPYC).", "Together these used 2.0 vCPU-hours."]}}